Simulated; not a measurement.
{"formula": "Zr2NiP2", "space_group": "P6_3/mmc", "property": "electron–phonon coupling and superconductivity", "method": {"name": "Harmonic phonons and their coupling to the electrons by linear response in r²SCAN, without spin–orbit coupling, and then the isotropic Eliashberg equations, with an assumed μ* of 0.13, the conventional value (arXiv:cond-mat/9604124), which we take at the phonons' root mean square energy", "program": "dft", "known_error": "In our tests on 39 superconductors it gave 0.3 to 5.5 times the measured transition temperature, and typically 1.3 times, on 20 its λ was typically 1.5 times the value inferred from experiment, and a few metals that hardly superconduct, or don't, got transitions of up to 12 K."}, "notes": ["The mesh of phonons stands for a supercell 11 Å wide. The electrons' smearing of 0.4 eV, with which the phonons were calculated, can hide a weak charge-density wave. For the sums over the Fermi surface, the phonons and their coupling were interpolated onto a much denser mesh.", "A transition temperature of zero means that none was found down to 0.1 K."], "caution": "Some of these results are doubtful; see the notes after them.", "values": {"electron_phonon_coupling_lambda": 0.15, "lambda_by_the_element_that_moves": {"Zr": 0.09, "Ni": 0.03, "P": 0.03}, "three_lowest_branches_share_of_lambda_percent": 20, "most_strongly_coupled_share_of_the_zone_that_gives_half_of_lambda_percent": 32, "superconducting_temperature_K": 0.0, "superconducting_temperature_at_other_mu_star_K": {"0.10": 0, "0.16": 0}, "superconducting_temperature_anisotropic_K": 0.0, "sommerfeld_coefficient_with_phonon_enhancement_mJ_per_K2_per_mol_of_formula_units": 2.0, "states_of_both_spins_at_fermi_level_per_eV_per_atom": 0.15, "plasma_energy_eV": 2.4, "root_mean_square_fermi_speed_1e6_m_per_s": 0.48, "coupling_weighted_logarithmic_mean_phonon_energy_meV": 21, "coupling_weighted_root_mean_square_phonon_energy_meV": 25, "lambda_times_mean_square_phonon_energy_meV2": 93, "phonon_energy_below_which_half_of_lambda_lies_meV": 20, "highest_phonon_energy_meV": 55}, "structure": {"cell": {"a": 3.753, "c": 13.162}, "sites": [["Zr", "4f", "1/3", "2/3", 0.6102], ["Ni", "2b", 0, 0, 0.25], ["P", "2a", 0, 0, 0], ["P", "2c", "1/3", "2/3", 0.25]], "relaxed_in": "r²SCAN", "starting_structure": "a calculated one from the Materials Project"}, "ground_state": {"method": "r²SCAN", "program": "dft", "energy_above_hull_meV_per_atom": 0, "magnetic_order": "none"}, "notes_on_the_results": {"notes": ["With an eighth of the points on the mesh for the Fermi surface, λ comes out 1% lower. The full mesh's density of states is within 3% of the converged one. The phonons' own mesh wasn't refined. The phonons were calculated directly at none of the wavevectors that would double the primitive cell, so an instability there could be missed."]}, "run_times": {"this_property": ["r²SCAN single point, 2 runs (10 atoms): 9 s (72 k-points) and 18 s (676 k-points) on 4 vCPUs (AMD EPYC).", "r²SCAN relaxation (10 atoms, 300 k-points, 3 steps): 13 s on 4 vCPUs (AMD EPYC).", "r²SCAN DFPT electron–phonon coupling with its ground state, Boltzmann resistivity and Eliashberg equations (10 atoms, 243 k-points, 9-point q-mesh, 4,608-point fine k- and q-mesh): 23 min on 60 vCPUs (AMD EPYC).", "Together these used 23 vCPU-hours."]}}